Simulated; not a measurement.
{"formula": "Zn8Se7S", "space_group": "F-43m", "property": "point defect", "of": {"defect": "Fe on Zn's site", "site": ["Zn", "16e", 0.6216, 0.6216, 0.6216]}, "method": {"name": "HSE06 supercell at one k-point, with the atoms relaxed from where r²SCAN left them after a search in PBEsol, and corrected for its size, with r²SCAN's changes of energy in a larger supercell of 128 atoms", "program": "VASP 6.6.1, with our DFT code for the band gap and the permittivities, and pydefect 0.10.1 for the correction", "known_error": "Twelve levels of V to Ni in five semiconductors, none an oxide or halide, lay 0.2 eV too near the valence band on average and up to 0.75; those tests had no larger supercell and no relaxation in the hybrid."}, "notes": ["Where Fe has a partly filled d or f shell, its levels are less sure, since its starting structures and spins are r²SCAN's, and a hybrid too can misplace such a shell.", "An electron that might trap itself beside it wasn't sought. Only the nearest neighbours are listed, so longer bonds may be left out. An element's sites are numbered in the order in which the structure lists them.", "The remaining notes are on the crystal's structure and ground state.", "The gap in r²SCAN is typically 20 to 30% too narrow, by our tests."], "caution": "Some of these results are doubtful; see the notes after them.", "values": {"host_band_gap_eV": 2.46, "stable_charges": [1, 0], "transition_levels": [{"charges": "+1/0", "above_valence_band_eV": 0.23, "below_conduction_band_eV": 2.23}], "capture_of_a_carrier": {"charge_before": 1, "captures": "electron", "zero_phonon_line_eV": 2.23, "relaxation_energy_eV": 0.28, "mean_phonon_energy_meV": 28, "huang_rhys_factor": null, "classical_barrier_to_nonradiative_capture_eV": null, "emission_peak_if_radiative_eV": 1.95, "emission_width_at_300_K_eV": 0.3}}, "structure": {"cell": {"a": 11.264}, "sites": [["Zn", "16e", 0.1252, 0.1252, 0.1252], ["Zn", "16e", 0.6216, 0.6216, 0.6216], ["Se", "4a", 0, 0, 0], ["Se", "24g", 0.5006, 0.25, 0.25], ["S", "4b", 0.5, 0.5, 0.5]], "relaxed_in": "r²SCAN", "starting_structure": "an ordered model of a disordered alloy, made by putting other elements into a structure from the Materials Project or the Crystallography Open Database and relaxing it with the learned potential PET-OMat"}, "ground_state": {"method": "r²SCAN", "program": "our DFT code", "energy_above_hull_meV_per_atom": 5, "magnetic_order": "none"}, "notes_on_the_results": {"notes": ["Charges from +2 to −2 were calculated, in a supercell of 64 atoms whose images lie 11.3 Å apart. There, at one mean-value k-point, away from Γ, VASP relaxed 51 defect structures with PBEsol, and then, with r²SCAN, the best at each charge that the defect held. A relaxation stops, often at its first step in the second functional, once it is predicted to gain under 4 meV more in the first or 8 meV in the second, and that gain is counted. One that runs out of steps may have up to 50 meV left. The size correction (after Kumagai and Oba) uses a static permittivity of 9.4. Each of two sites of Zn had its own search through the charges. The numbers here are for the site Zn2, on which the defect costs least in r²SCAN, to within 0.1 eV, in mid-gap.", "VASP then relaxed the perfect cell and five of the defect's structures in HSE06, on the same lattice. The perfect cell's atoms moved by up to 0.01 Å, which gained 0.00 eV, and the defect's structures were given the same moves beforehand. The valence-band top is the perfect cell's highest level, moved by r²SCAN's step from its k-point to the true top. The gap of 2.46 eV is HSE06's by our DFT code on r²SCAN's structure, less the 0.01 eV by which relaxing narrowed it at the cell's k-point.", "With r²SCAN, VASP also relaxed the states that are stable or nearly so in a larger supercell, of 128 atoms whose images lie 15.9 Å apart, and corrected them likewise. That changed their energies by +0.01 eV at +1, 0.00 eV at 0 and +0.01 eV at −1. HSE06 wasn't run in that cell, and its energies at those charges are given the same changes.", "As the Fermi level rises through the gap, the defect's charge goes from +1 to 0. (+1/0) lies 0.23 eV above the valence-band top and 2.23 eV below the conduction-band bottom. No negative state was found to be stable in the gap (though the crossing (0/−1) lies only 0.22 eV inside the conduction band).", "Counting from the valence-band top, the study from r²SCAN's energies, in HSE06's gap of 2.47 eV on r²SCAN's structure, has (+1/0) at 0.71 eV; (0/−1) at 2.37 eV.", "At a charge of 0, with four unpaired electrons and 96% of the atoms' spin on one Fe, it has 1 S at 2.38 Å and 3 Se at 2.48 Å, where Zn had 1 S at 2.37 Å and 3 Se at 2.46 Å. At a charge of +1, with five unpaired electrons and 86% of the atoms' spin on one Fe, it has 1 S at 2.32 Å and 3 Se at 2.42 Å, where Zn had 1 S at 2.37 Å and 3 Se at 2.46 Å.", "The defect's own relaxation in HSE06 gained 0.03 eV at +2, 0.01 eV at +1, 0.01 eV at 0, 0.01 eV at −1 and 0.05 eV at −2.", "At a charge of +1 the defect can capture an electron from the conduction-band bottom, which frees 2.23 eV. The atoms then move, by 1.7 amu^½ Å in mass-weighted distance, and give 0.28 eV to phonons, so the emission peaks at 1.95 eV. Of that relaxation, 0.09 eV is the correction for the cell's size, mostly for the ions' polarisation beyond it. The motion and its forces are only those within the cell. By the forces that set off that motion, the phonons' mean energy is 28 meV. That makes the band 0.21 eV wide at half its height in the cold, and 0.30 eV at 300 K. The classical barrier to capture and the Huang–Rhys factor are too sensitive to the small forces that were left on the initial structure to be given. Any error in HSE06's gap passes into these energies. Stiff modes rule the phonons' mean energy, so a Huang–Rhys factor made from it would be a lower bound. This isn't the light of a transition within Fe's own d or f shells, which wasn't calculated. In our one test, HSE06 put the emission of C in GaN 0.6 eV too low.", "The levels on the other site are only for information, and are from r²SCAN's energies in the first supercell, counted from HSE06's valence-band top. On Zn1 it costs 0.04 eV more in mid-gap, and has (+1/0) at 0.84 eV; (0/−1) at 2.43 eV.", "HSE06 often makes so wide a gap too narrow, by a few tenths of an eV or, in the widest, by over 2 eV, so levels may lie further from one edge or both than is given, and one just inside the true gap may be missed.", "At least one of VASP's SCFs in the hybrid diverged. Our script discards such an SCF and tries again, with gentler mixing or else by direct minimisation (ALGO = All), which the inputs here may not show. A retry can fail too, or end in an electronic state that isn't the lowest."]}, "run_times": {"this_property": ["Our DFT code, r²SCAN single point (16 atoms, 3×3×3 k-mesh): 11 s on 4 vCPUs (AMD EPYC).", "Our DFT code, HSE06 single point with band energies (16 atoms, 3×3×3 k-mesh, bands at 1 k-point): 40 s on 16 vCPUs (AMD EPYC).", "Our DFT code, r²SCAN single point with band energies (16 atoms, 4×4×4 k-mesh, bands at 4 k-points): 17 s on 4 vCPUs (AMD EPYC).", "Our DFT code, r²SCAN DFPT Γ-point phonons, permittivity and Born charges with their ground state (16 atoms, 4×4×4 k-mesh, further k-points of its own for the field's response): 63 s on 16 vCPUs (AMD EPYC).", "pydefect, finite-size charge corrections, 61 runs: 1 to 3 s each on 4 vCPUs, summing to 2.2 min.", "Its runs, timed or not, include those on the perfect crystal, and the semilocal search for the defect's structures."]}}